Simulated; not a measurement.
{"formula": "Ca6Al2Sn", "space_group": "Immm", "property": "Bader charges", "method": {"name": "r²SCAN, with Bader's analysis of the density", "program": "our DFT code", "known_error": "In our tests on over 100 crystals, our DFT code's and VASP's mean charges of an element differed by 0.01 e in the median, and by about 0.3 e at most, in perchlorates, where our DFT code's match a calculation with all the electrons."}, "notes": ["Sites are numbered by element in the order of the structure's list, and are given only where an element's atoms differ by 0.05 e or more.", "A Bader charge is not an oxidation state: in a salt it's usually smaller, and in an alloy it also counts how the atoms share the space.", "Our own script averages the atoms' charges, and gives any maximum of the density on a bond between two like atoms of a non-metal or metalloid to those atoms.", "The values leave out spin–orbit coupling."], "caution": "Some of these results are doubtful; see the notes after them.", "values": {"mean_charges_e": null}, "structure": {"cell": {"a": 10.173, "b": 10.17, "c": 11.125}, "sites": [["Ca", "8l", 0, 0.2033, 0.1686], ["Ca", "8m", 0.3001, 0, 0.2458], ["Ca", "8n", 0.3181, 0.2728, 0], ["Al", "4e", 0.1466, 0, 0], ["Al", "4i", 0, 0, 0.3836], ["Sn", "2b", 0, 0.5, 0.5], ["Sn", "2d", 0.5, 0, 0.5]], "relaxed_in": "r²SCAN", "starting_structure": "a calculated one from the Alexandria database"}, "ground_state": {"method": "r²SCAN", "program": "our DFT code", "energy_above_hull_meV_per_atom": 67, "magnetic_order": "ferromagnetic", "kind_of_order_is_decided_in_this_method": false}, "notes_on_the_results": {"notes": ["A run for this analysis departs from the ground state's: a moment differs by 0.90 μB. So one of the two isn't converged, or they are in different states. For that reason its figures, which follow, don't count as the crystal's values.", "Bader charges, in e, as each element's mean: Ca +1.21, Al −2.37 and Sn −2.53.", "Where an element's atoms differ, their charges by site are: Ca1 +1.22, Ca2 +1.14, Ca3 +1.27, Al1 −2.60, Al2 −2.13, Sn1 −2.29 and Sn2 −2.78.", "The atoms' regions have mean volumes, in Å³, of: Ca 19.0, Al 54.0 and Sn 65.7.", "The remaining notes are on the crystal's structure and ground state.", "The magnetic order is undecided, since a rougher run with opposed spins, which are slight within the atomic spheres, ended near or below parallel spins and wasn't followed up. DFT often gives a metal weak moments that the real one lacks, so this one's may not be real."]}, "run_times": {"this_property": ["Our DFT code, r²SCAN single point with Bader charges, 2 runs (18 atoms, 192 k-points, spin-polarised): 2.1 to 2.4 min each on 16 vCPUs."]}}